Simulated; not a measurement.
{"material": "amorphous SiO₂/largely crystalline HfO₂ with an oxide layer of 50% Ge and 50% Y", "family": "dipole layers between amorphous silica and largely crystalline hafnia", "design": {"dopant": "Y", "codopant": "Ge", "share": 50}, "added_cations_1e14_per_cm2": {"Ge": 3.63, "Y": 3.63}, "method": "Learned potentials made this structure. NEP89 quenched the two films, and PET-MAD relaxed them, and then, with every mass set to 25 u, melted the middle of the stack at 5000 K, held it at 3200 K for 4.5 ps, cooled it to 1400 K in 9 ps and then to 100 K, and relaxed it. r²SCAN at 500 eV (PAW, Γ point, dipole correction) then relaxed it for up to 12 steps, towards 0.12 eV/Å. Atoms tagged 0 stayed where the potentials put them, and those tagged 2 moved as one body. The undoped stacks' and crystalline oxides' values were calculated beforehand in the DFT code, with the same PAW files. A threshold shift is the vacuum step of a blank, which is the same stack with a layer of HfO₂, less this stack's.", "check_against_measurements": "This method missed its check: for six elements, differences between mean shifts were 0.32 V off, where 0.25 was allowed and predicting no change gives 0.44. That supports a large change's direction, and not its size. The other quantities are unchecked. No measured shift was compared for Ge. Measured with Y alone, in other stacks: −0.14 V for 0.1 nm of its oxide, and −0.22 V for 0.7 nm (Zheng et al., IEEE Transactions on Electron Devices, 2022).", "limits": "There is no silicon channel, gate metal or fixed charge, and the layer was put at the interface by hand. The potentials have no explicit long-range electrostatics. PET-MAD's energies favour large dipoles more than r²SCAN's do, so it probably exaggerates differences between layers. The slab's free faces can set its gap. The melt's height is fixed by an assumed volume for each oxide, which the added thickness mostly repeats.", "note": "This is one small glass. Its step scatters from glass to glass by 0.6 to 1.2 V, depending on the layer, so only the mean of many is a prediction. A state's shares are as the DFT code divides it among the atoms, and another division would give other shares.", "zero_of_the_shifts": "The blank only adds HfO₂ to HfO₂, which should shift nothing, yet its vacuum step lies 0.26 ± 0.05 V from that of the stack with no layer, for an unknown cause. So the zero of these shifts is unsure by about that much, and those from the blank were mostly more negative than the measured ones. This layer's mean shift is negative from the blank and positive from the stack with no layer, so the calculation doesn't show which way it moves a threshold.", "threshold_shift_of_all_cells_V": {"mean": -0.162, "standard_error": 0.073, "cells": 127, "mean_from_the_stack_with_no_layer": 0.098}, "r2SCAN": {"vacuum_step_hafnia_less_silica_eV": -2.764, "slab_gap_eV": 3.394, "highest_filled_state_shares": {"O": 0.95, "Si": 0.03, "Hf": 0.0, "Y": 0.01, "Ge": 0.0}, "lowest_empty_state_shares": {"O": 0.41, "Si": 0.0, "Hf": 0.59, "Y": 0.0, "Ge": 0.0}, "threshold_shift_V": 1.474, "largest_force_left_eV_per_angstrom": 0.274, "dopants": {"Ge": {"effective_coordination_number": 4.28, "oxygen_bond_angstrom": 1.791, "share_of_its_oxygens_on_Si": 0.27, "share_of_its_oxygens_on_Hf": 0.53}, "Y": {"effective_coordination_number": 4.97, "oxygen_bond_angstrom": 2.239, "share_of_its_oxygens_on_Si": 0.5, "share_of_its_oxygens_on_Hf": 0.35}}, "Si_O_Si_bridges": 41, "oxygens_on_one_Si": 14, "O_O_bonds": 0}, "structure_from_the_learned_potentials": {"cell_angstrom": [10.5, 10.5, 29.0], "elements": "O O O Si O Si Si Si Si O O O Si O O Si O O Si O Si O O Si O Si O Si O Si O O O O O Si O O Si O Si O O O O O O Si O O O O O O O Si O Si Si Si Si O Si O O O O O Si O O O O Hf O Hf Hf O O O O O O O O O Hf Hf O O O Hf O Hf O O O O Hf O Hf O O O Hf O Hf Hf O O O O Hf Hf Hf O Hf Hf O Hf O O O Hf Hf Hf O O O Hf O Hf O O O O O O O O Hf O O O O Y Ge O Y O O O O Ge O O O Y Ge O O Y O Ge O O", "tags": "1010011110010111110000110000100011111101010100100001000111101011010101002212212212222111212111222221221121112122122111121111221212211121211112221111111111111111111111", "positions_angstrom": [[2.606, 4.822, 10.458], [8.64, 5.703, 7.506], [2.024, 9.751, 9.116], [5.654, 4.928, 6.696], [6.681, 10.021, 8.806], [5.336, 0.355, 8.596], [0.269, 3.818, 13.197], [2.84, 5.029, 12.085], [1.49, 4.737, 9.258], [6.353, 4.644, 8.143], [8.553, 8.902, 7.388], [1.023, 9.844, 15.545], [1.719, 0.686, 8.487], [8.167, 1.005, 11.856], [3.956, 4.076, 12.777], [9.164, 10.446, 11.248], [4.77, 0.883, 9.97], [0.178, 0.216, 11.756], [2.967, 1.622, 5.918], [2.766, 3.223, 5.607], [8.082, 9.222, 8.885], [2.188, 3.916, 7.976], [7.78, 7.942, 9.859], [0.97, 0.407, 16.786], [8.873, 7.211, 5.359], [7.969, 4.474, 8.353], [9.904, 9.843, 5.347], [2.728, 4.519, 6.561], [10.295, 3.691, 14.712], [0.227, 0.651, 5.888], [0.451, 7.987, 6.729], [4.494, 1.259, 5.425], [9.362, 4.057, 12.345], [9.148, 10.167, 9.666], [8.14, 4.461, 9.942], [3.274, 8.781, 8.811], [1.411, 1.604, 9.836], [9.192, 6.383, 11.353], [8.563, 2.838, 5.965], [4.693, 9.75, 17.555], [8.208, 5.837, 5.935], [5.753, 2.255, 13.012], [2.876, 1.287, 7.512], [6.196, 4.068, 14.679], [8.455, 3.114, 7.579], [5.592, 3.574, 5.831], [1.4, 4.971, 12.858], [9.53, 8.482, 6.175], [0.432, 0.506, 7.504], [6.58, 5.996, 5.888], [1.726, 0.815, 5.226], [3.534, 6.47, 12.24], [4.114, 5.325, 6.822], [0.811, 6.047, 8.515], [7.326, 1.817, 5.55], [8.162, 7.618, 11.399], [1.78, 8.413, 12.184], [1.375, 1.331, 11.466], [3.241, 7.98, 11.786], [1.43, 6.865, 7.263], [4.925, 3.348, 13.885], [1.761, 5.754, 6.112], [9.374, 4.807, 10.922], [0.161, 4.276, 10.082], [8.563, 4.352, 5.28], [3.726, 8.192, 10.244], [5.712, 1.647, 7.664], [4.388, 9.633, 8.011], [5.797, 2.002, 6.093], [8.991, 8.93, 11.978], [2.737, 7.598, 7.893], [9.898, 2.016, 5.584], [8.26, 3.046, 21.961], [9.734, 10.045, 23.345], [7.322, 0.717, 17.113], [9.736, 3.045, 23.345], [1.897, 8.295, 22.242], [5.391, 2.945, 17.583], [0.53, 4.793, 23.713], [3.01, 6.545, 21.958], [0.896, 6.812, 17.527], [5.731, 6.547, 21.764], [8.589, 1.296, 23.774], [3.338, 4.795, 23.772], [8.258, 6.548, 21.961], [9.513, 5.804, 18.869], [5.114, 2.878, 19.542], [3.349, 3.113, 16.778], [0.529, 8.296, 23.716], [6.862, 8.012, 19.709], [5.73, 10.045, 21.764], [6.412, 10.192, 18.926], [10.339, 3.196, 18.171], [0.745, 6.62, 19.607], [0.483, 3.044, 21.757], [5.778, 1.295, 23.721], [3.012, 3.045, 21.957], [8.589, 8.297, 23.774], [4.484, 3.044, 23.348], [0.188, 7.353, 14.829], [7.147, 1.296, 22.249], [3.336, 1.296, 23.771], [7.081, 8.784, 17.14], [4.682, 0.801, 19.53], [7.149, 4.796, 22.247], [5.783, 4.828, 19.681], [4.986, 6.753, 19.72], [3.177, 9.97, 19.324], [0.481, 10.044, 21.758], [3.062, 6.352, 19.131], [0.481, 6.546, 21.759], [8.59, 4.798, 23.773], [8.376, 7.408, 18.388], [7.145, 8.297, 22.251], [1.899, 4.794, 22.242], [8.734, 10.209, 14.768], [3.0, 6.184, 17.158], [10.447, 9.977, 19.751], [9.881, 0.797, 16.973], [4.481, 10.045, 23.348], [1.7, 8.532, 20.141], [1.378, 4.766, 20.209], [1.884, 4.514, 16.791], [8.637, 1.905, 18.352], [1.898, 1.296, 22.241], [9.734, 6.546, 23.345], [9.98, 1.473, 19.864], [5.778, 4.795, 23.718], [8.051, 3.388, 17.039], [4.482, 6.544, 23.348], [5.733, 3.044, 21.763], [6.423, 4.541, 16.617], [9.576, 8.588, 17.019], [2.699, 7.894, 16.189], [3.336, 8.295, 23.77], [7.008, 1.669, 19.726], [0.529, 1.296, 23.713], [8.489, 10.138, 19.002], [1.942, 0.997, 20.155], [3.156, 3.077, 18.938], [1.127, 2.87, 19.599], [3.009, 10.046, 21.958], [8.258, 10.046, 21.961], [5.777, 8.295, 23.723], [5.072, 6.984, 17.634], [0.278, 9.027, 13.5], [5.387, 8.398, 16.652], [4.384, 8.626, 20.0], [4.739, 0.61, 12.011], [1.32, 9.96, 18.103], [6.906, 7.47, 12.44], [0.906, 2.539, 12.419], [4.368, 4.913, 16.416], [5.914, 8.535, 13.449], [5.515, 7.834, 15.0], [6.297, 10.213, 13.534], [3.959, 2.607, 14.942], [7.626, 1.449, 13.85], [8.528, 9.987, 16.491], [4.39, 8.855, 12.597], [1.985, 1.604, 16.797], [9.986, 4.731, 16.695], [9.747, 8.08, 19.812], [0.879, 8.081, 16.243], [2.684, 0.742, 12.108], [7.744, 6.037, 16.939]]}, "structure_after_r2SCAN": {"cell_angstrom": [10.5, 10.5, 29.0], "elements": "O O O Si O Si Si Si Si O O O Si O O Si O O Si O Si O O Si O Si O Si O Si O O O O O Si O O Si O Si O O O O O O Si O O O O O O O Si O Si Si Si Si O Si O O O O O Si O O O O Hf O Hf Hf O O O O O O O O O Hf Hf O O O Hf O Hf O O O O Hf O Hf O O O Hf O Hf Hf O O O O Hf Hf Hf O Hf Hf O Hf O O O Hf Hf Hf O O O Hf O Hf O O O O O O O O Hf O O O O Y Ge O Y O O O O Ge O O O Y Ge O O Y O Ge O O", "tags": "1010011110010111110000110000100011111101010100100001000111101011010101002212212212222111212111222221221121112122122111121111221212211121211112221111111111111111111111", "positions_angstrom": [[2.754, 4.825, 10.379], [8.64, 5.703, 7.506], [2.089, 9.755, 9.116], [5.654, 4.928, 6.696], [6.681, 10.021, 8.806], [5.341, 0.358, 8.595], [0.476, 3.668, 13.08], [3.161, 4.899, 11.979], [1.565, 4.756, 9.246], [6.353, 4.644, 8.143], [8.553, 8.902, 7.388], [1.416, 9.436, 15.108], [1.719, 0.686, 8.487], [8.518, 0.986, 11.959], [4.409, 3.998, 12.543], [9.321, 10.376, 11.217], [4.78, 0.842, 9.992], [0.396, -0.078, 11.603], [2.967, 1.622, 5.918], [2.766, 3.223, 5.607], [8.082, 9.222, 8.885], [2.188, 3.916, 7.976], [7.806, 7.863, 9.725], [1.445, 0.004, 16.333], [8.873, 7.211, 5.359], [7.969, 4.474, 8.353], [9.904, 9.843, 5.347], [2.728, 4.519, 6.561], [10.529, 3.421, 14.585], [0.227, 0.651, 5.888], [0.451, 7.987, 6.729], [4.494, 1.259, 5.425], [9.599, 4.184, 12.349], [9.15, 10.175, 9.636], [8.234, 4.448, 9.938], [3.331, 8.784, 8.761], [1.452, 1.587, 9.821], [9.373, 6.396, 11.218], [8.563, 2.838, 5.965], [5.048, 9.483, 17.178], [8.208, 5.837, 5.935], [6.264, 2.175, 12.752], [2.876, 1.287, 7.512], [6.619, 3.898, 14.552], [8.455, 3.114, 7.579], [5.592, 3.574, 5.831], [1.804, 4.621, 12.843], [9.53, 8.482, 6.175], [0.432, 0.506, 7.504], [6.58, 5.996, 5.888], [1.726, 0.815, 5.226], [3.796, 6.369, 12.172], [4.114, 5.325, 6.822], [0.811, 6.047, 8.515], [7.326, 1.817, 5.55], [8.238, 7.53, 11.228], [1.932, 8.166, 11.936], [1.466, 1.171, 11.412], [3.44, 7.848, 11.636], [1.43, 6.865, 7.263], [5.422, 3.25, 13.615], [1.761, 5.754, 6.112], [9.508, 4.796, 10.876], [0.285, 4.224, 10.074], [8.563, 4.352, 5.28], [3.92, 8.12, 10.112], [5.712, 1.647, 7.664], [4.409, 9.661, 7.944], [5.797, 2.002, 6.093], [9.001, 8.848, 11.833], [2.737, 7.598, 7.893], [9.898, 2.016, 5.584], [8.829, 2.666, 21.501], [10.302, 9.665, 22.886], [7.878, 0.536, 16.473], [10.304, 2.665, 22.886], [2.465, 7.915, 21.782], [5.783, 2.475, 17.15], [1.098, 4.413, 23.253], [3.578, 6.165, 21.498], [1.316, 6.439, 17.154], [6.299, 6.167, 21.304], [9.157, 0.916, 23.314], [3.906, 4.415, 23.312], [8.827, 6.168, 21.502], [9.956, 5.495, 18.622], [5.531, 2.454, 19.064], [3.774, 2.743, 16.351], [1.098, 7.916, 23.256], [7.441, 7.69, 19.514], [6.298, 9.666, 21.305], [6.773, 9.704, 18.807], [10.759, 2.833, 17.764], [1.228, 6.257, 19.205], [1.052, 2.664, 21.298], [6.346, 0.915, 23.261], [3.58, 2.666, 21.497], [9.158, 7.918, 23.314], [5.052, 2.664, 22.888], [0.513, 6.882, 14.519], [7.715, 0.917, 21.79], [3.905, 0.916, 23.311], [7.438, 8.542, 16.939], [5.09, 0.448, 19.24], [7.717, 4.416, 21.788], [6.241, 4.496, 18.923], [5.4, 6.37, 19.309], [3.617, 9.609, 18.849], [1.049, 9.664, 21.299], [3.525, 6.019, 18.744], [1.05, 6.166, 21.299], [9.158, 4.418, 23.313], [8.878, 7.155, 18.102], [7.713, 7.917, 21.791], [2.467, 4.414, 21.782], [9.112, 9.73, 14.439], [3.399, 5.816, 16.753], [10.936, 9.676, 19.304], [10.392, 0.434, 16.606], [5.049, 9.665, 22.889], [2.309, 8.166, 19.7], [1.897, 4.388, 19.765], [2.295, 4.15, 16.459], [9.055, 1.55, 17.914], [2.466, 0.916, 21.782], [10.303, 6.166, 22.885], [10.394, 1.115, 19.472], [6.347, 4.415, 23.258], [8.389, 3.186, 16.932], [5.05, 6.164, 22.888], [6.301, 2.665, 21.304], [6.805, 4.366, 16.538], [10.032, 8.222, 16.676], [3.097, 7.525, 15.789], [3.905, 7.915, 23.31], [7.466, 1.208, 19.365], [1.097, 0.916, 23.253], [8.925, 9.75, 18.5], [2.37, 0.606, 19.683], [3.595, 2.679, 18.533], [1.561, 2.51, 19.145], [3.577, 9.666, 21.498], [8.826, 9.666, 21.502], [6.345, 7.915, 23.263], [5.544, 6.642, 17.264], [0.342, 8.6, 13.2], [5.794, 8.127, 16.352], [5.058, 8.336, 19.44], [4.856, 0.634, 12.048], [1.802, 9.56, 17.657], [6.981, 7.302, 12.227], [0.811, 2.322, 12.291], [4.766, 4.549, 16.136], [6.058, 8.407, 13.226], [5.854, 7.56, 14.731], [6.464, 10.062, 13.467], [4.409, 2.34, 14.517], [7.865, 1.177, 13.958], [8.982, 9.634, 16.177], [4.509, 8.803, 12.483], [2.491, 1.174, 16.351], [10.336, 4.506, 16.426], [10.308, 7.786, 19.478], [1.287, 7.69, 15.831], [2.797, 0.718, 12.096], [8.213, 5.82, 16.682]]}, "run_times": ["melt and quench of 2 cells with the learned potential PET-MAD, 64 runs (166 atoms): 2,985 to 5,822 s each on 4 vCPUs (AMD EPYC, Intel Xeon).", "r²SCAN relaxation, 128 runs (166 atoms): 103 to 894 s each on 16 vCPUs (AMD EPYC, Intel Xeon).", "HSE06 single point, 4 runs (166 atoms): 470 to 863 s each on 16 vCPUs (AMD EPYC, Intel Xeon)."]}